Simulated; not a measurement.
{"formula": "CuTiTeO6", "space_group": "C2/c", "property": "magnetic ground state among collinear orders", "method": {"name": "r²SCAN+U (U = 3 eV on Cu and 1.4 eV on Ti)", "program": "dft", "known_error": "It can choose the wrong order, or give one to a crystal that really has none, and on three antiferromagnets of divalent Cu in our tests, r²SCAN with a U made the strongest coupling 1.3 to 1.9 times the measured one. Its competing phases and elements may have used any of our builds. Put on one zero, their energies agreed within 0.13 meV per atom in nine of ten, but about one magnetic run in fifty ended in another state."}, "notes": ["The moments are spins alone, and a site's is that within a sphere whose radius is about 0.4 of its atom's shortest bond.", "A label such as O2 counts that element's sites, in the structure's order.", "The values with spin–orbit coupling rest on a further run, with no atom moved and the spins started along c. All the others leave it out.", "In our tests on ten oxides and oxychlorides of divalent Cu, the gap in r²SCAN with a U missed measured ones by 0.4 eV on average, and was from 1.0 too narrow to 0.4 too wide.", "With a U, an order of the d orbitals can distort a crystal far more than it really does."], "caution": "Some of these results are doubtful; see the notes after them.", "structure": {"cell": {"a": 4.96, "b": 9.102, "c": 9.016, "beta": 91.07}, "sites": [["Cu", "4a", 0, 0, 0], ["Ti", "4e", 0, 0.3069, 0.25], ["Te", "4e", 0, 0.6331, 0.25], ["O", "8f", 0.1575, 0.4751, 0.3644], ["O", "8f", 0.1796, 0.1467, 0.3707], ["O", "8f", 0.1829, 0.2192, 0.8616]], "relaxed_in": "r²SCAN+U (U = 3 eV on Cu and 1.4 eV on Ti)", "starting_structure": "a calculated one from the Alexandria database"}, "values": {"magnetic_order": "antiferromagnetic", "kind_of_order_is_decided_in_this_method": true, "net_moment_μB_per_formula_unit": 0.0, "site_moments_μB": {"Cu": [0.76, -0.76], "O2": [0.05, -0.05], "O1": [0.04, -0.04]}, "with_spin_orbit": {"sizes_of_spin_moments_μB": {"Cu": 0.75}}, "without_it_on_the_same_k_points": {"sizes_of_spin_moments_μB": {"Cu": 0.76}}, "list_of_orders": [{"order": "the ground state's order (spins opposed in none of the Cu–Cu pairs at 4.51 Å, all at 4.96 Å and half at 5.18 Å)", "energy_meV_per_magnetic_atom": -3.5}, {"order": "spins opposed in all of the Cu–Cu pairs at 4.51 Å, none at 4.96 Å and all at 5.18 Å", "energy_meV_per_magnetic_atom": -3.5}, {"order": "spins opposed in all of the Cu–Cu pairs at 4.51 Å, none at 4.96 Å and none at 5.18 Å", "energy_meV_per_magnetic_atom": -3.3}, {"order": "spins opposed in half of the Cu–Cu pairs at 4.51 Å, all at 4.96 Å and half at 5.18 Å", "energy_meV_per_magnetic_atom": -2.1}, {"order": "parallel spins", "energy_meV_per_magnetic_atom": 0}]}, "ground_state": {"method": "r²SCAN+U", "program": "dft", "energy_above_hull_meV_per_atom": 67}, "notes_on_the_results": {"notes": ["By their coarse meshes of k-points, the list's energies can be several meV off.", "The crystal's relaxation began in space group P-31c with 18 atoms in the primitive cell, and didn't keep that symmetry.", "The crystal lies 67 meV per atom above another structure of this formula, one from our own calculations in space group Pc.", "Spins are parallel out to 4.51 Å, and opposed in all of the Cu–Cu pairs at 4.96 Å and in half at 5.18 Å. The spins form alternating (110) layers, 4.4 Å apart.", "This is the lowest state found from ten collinear starts. The list's distances and energies, per Cu, are from rougher runs with fewer k-points, on the structure relaxed from parallel spins. With the full k-points, and relaxed only where that promised a gain, this state lies 3.6 meV per Cu below parallel spins. Relaxing this order promised next to no gain, so its structure is the one to which the parallel start relaxed. The list leaves out further states, from −1.9 up.", "The electrons with a U may settle in several states, and this is the lowest that a search found in this cell. The orbitals with a U have less symmetry than the starting structure, and the atoms were free to follow. A run that starts from free atoms' orbitals, with high parallel spins, ends instead in a metal. That lies 40 meV per atom above the lowest state that a search of the orbitals finds, with both on a starting guess that a learned potential had relaxed and DFT hadn't."]}}